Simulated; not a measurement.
{"formula": "Gd2H2IBr3", "space_group": "P3m1", "property": "orbital make-up of the electronic states", "method": {"name": "r²SCAN+rVV10, with Löwdin's projections of the states", "program": "our DFT code", "known_error": "In our tests on 61 crystals, our DFT code and VASP agreed within 0.05 eV on a centre and 1 point on a share nine times in ten, but another choice of orbitals often changes a share by 10 to 60% of itself, and typically moves a centre by 0.1 eV, or by 0.3 for an early metal's d and 0.7 for a metal's p."}, "notes": ["Our DFT code projects the states on free atoms' orbitals, made orthogonal by Löwdin's method, and our own script averages over energy, so counts and shares are approximate.", "A shell's centre is the mean energy of the middle 80% of its filled states, over all its element's atoms, and its marks are the means around their 10% and 90% points. Its count includes its share of the bonds, so a formally empty shell has one too.", "r²SCAN puts Gd's filled 4f states about 3 eV too high, and its empty ones too low.", "Energies are from the valence-band top, and states are counted down to −12 eV, or −17 for Gd 5d, I 5p and Br 4p. A shell may have gaps between its marks, so its centre is a mean and needn't be a level. Weight in a distant band can pull a mark far out, and the centre too.", "The shares of the highest filled and the lowest empty state are means over any states that are degenerate with them. Those within 0.3 eV can differ, since a flatter band nearby can outweigh that state.", "The rest of the states lies in shells that aren't named, such as most elements' outer s, or in no orbital, as between the atoms. Most metals' empty p shells aren't projected on, so their neighbours' counts and shares take in part of that weight.", "The d shell of Gd is wide enough to take in part of the neighbours' states, so its weight in the filled states can be too high.", "These states are calculated without spin–orbit coupling, which would split Br 4p, Gd 4f and I 5p.", "The remaining notes are on the crystal's structure and ground state.", "The gap of a halide in r²SCAN+rVV10 is typically 25 to 35% too narrow, by our tests.", "With spin–orbit coupling a gap in r²SCAN+rVV10 is usually too narrow, so it needn't be nearer the real one than the gap without.", "r²SCAN+rVV10 can choose the wrong magnetic order, or give one to a crystal that really has none."], "values": {"filled_shells": {"Gd 5d": {"electrons_per_atom": 1.9, "centre_eV": null, "lower_mark_eV": null, "upper_mark_eV": -0.9}, "Gd 4f": {"electrons_per_atom": 7.1, "centre_eV": -4.09, "lower_mark_eV": -4.3, "upper_mark_eV": -3.9}, "H 1s": {"electrons_per_atom": 1.2, "centre_eV": -2.4, "lower_mark_eV": -4.3, "upper_mark_eV": -0.8}, "I 5p": {"electrons_per_atom": 5.2, "centre_eV": -1.53, "lower_mark_eV": -3.3, "upper_mark_eV": -0.4}, "Br 4p": {"electrons_per_atom": 5.3, "centre_eV": -2.43, "lower_mark_eV": -3.8, "upper_mark_eV": -1.4}}, "shares_within_0.3_eV_of_the_valence_band_top_percent": {"I 5p": 73, "Gd 5d": 13, "H 1s": 6, "Br 4p": 5, "Gd 4f": 2, "the rest": 1}, "shares_within_0.3_eV_of_the_conduction_band_bottom_percent": {"Gd 4f": 96, "Gd 5d": 3, "Br 4p": 1, "the rest": 1}, "shares_of_the_highest_filled_state_percent": {"I 5p": 72, "Gd 5d": 11, "H 1s": 7, "Br 4p": 6, "Gd 4f": 2, "the rest": 1}, "shares_of_the_lowest_empty_state_percent": {"Gd 4f": 95, "Gd 5d": 3, "the rest": 2}}, "structure": {"cell": {"a": 3.906, "c": 14.34}, "sites": [["Gd", "1a", 0, 0, 0], ["Gd", "1a", 0, 0, 0.4834], ["H", "1b", "1/3", "2/3", 0.4836], ["H", "1c", "2/3", "1/3", 0.9974], ["I", "1b", "1/3", "2/3", 0.8489], ["Br", "1b", "1/3", "2/3", 0.1322], ["Br", "1c", "2/3", "1/3", 0.3508], ["Br", "1c", "2/3", "1/3", 0.6164]], "relaxed_in": "r²SCAN+rVV10", "starting_structure": "a calculated one from the Open Quantum Materials Database"}, "ground_state": {"method": "r²SCAN+rVV10", "program": "our DFT code", "energy_above_hull_meV_per_atom": 4, "magnetic_order": "antiferromagnetic"}, "notes_on_the_results": {"notes": ["Part of Gd 5d lies far down, among the s bands, which pull its lower mark down to −9.7 eV, and can pull its centre too, which comes out at −2.68 eV, so neither is given as a value."]}, "run_times": {"this_property": ["Our DFT code, r²SCAN+rVV10 single point with density of states (16 atoms, 84 k-points, 448-point k-mesh for the density of states, spin-polarised): 2.5 min on 16 vCPUs (Intel Xeon)."]}}